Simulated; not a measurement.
{"formula": "LaRh", "space_group": "Cmcm", "property": "optical response and colour of a metal", "method": {"name": "r²SCAN", "program": "dft", "known_error": "In our tests on 21 metals, its reflectance near 633 nm missed the measured one by 4 percentage points in the median, but by 19 to 28 in copper, TiN and AuAl₂, and in an earlier test by 38 in VN."}, "notes": ["The spectrum is that of independent particles, without local fields or spin–orbit coupling. The free electrons' damping isn't calculated, but taken as 0.1 eV. The transitions between bands are smeared by 0.1 eV, and their lifetimes, which would smooth peaks and dips, are left out.", "A reflectance is a flat surface's at normal incidence, and the colour is that of its mirror reflection in daylight. They and ε are means over polarisations. The film is free-standing and has that mean ε, and the sunlight is AM1.5G. The sphere is far smaller than the wavelength, and a value for a range is a mean over photon energy.", "r²SCAN misplaces the f levels of La, so the transitions from or to them are unreliable.", "The lowest plasmon is taken as the first energy at which ε₁ rises through zero with an ε₂ under 2, or under 5 if that zero is sharp. The strongest peak of energy loss can lie far higher. Over 8 eV ε₁ often grazes zero, so the plasmon can be many eV wide, and another zero could have counted. Its energy hasn't been tested against measurement."], "values": {"unscreened_plasma_energy_of_free_electrons_eV": 3.08, "least_unscreened_plasma_energy_over_polarisations_eV": 2.46, "polarisation_of_plasmon_and_onset": "along c", "lowest_plasmon_eV": 10.7, "interband_onset_eV": null, "reflectance_percent": {"450 nm": 55, "550 nm": 58, "633 nm": 58, "650 nm": 58}, "permittivity_at_633_nm": {"ε1": 1.7, "ε2": 27}, "interband_ε2": {"0.5 eV": 45, "0.75 eV": 43, "1 eV": 36, "1.25 eV": 36, "1.5 eV": 33, "2 eV": 27, "3 eV": 17, "5 eV": 8.5}, "colour_CIELAB": {"L*": 81, "a*": -1, "b*": 2, "C*": 3}, "sunlight_absorbed_by_an_opaque_piece_percent": 42, "daylight_through_a_10_nm_film_percent": 18, "width_of_hyperbolic_range_eV": 0.0, "absorption_of_a_small_sphere_in_water_um2_per_um3": {"400 to 700 nm": 12, "700 to 1350 nm": 3.8}, "mean_interband_ε2_from_800_to_2500_nm": 38}, "structure": {"cell": {"a": 3.972, "b": 11.518, "c": 4.13}, "sites": [["La", "4c", 0, 0.1383, 0.25], ["Rh", "4c", 0, 0.4118, 0.25]], "relaxed_in": "r²SCAN", "starting_structure": "a calculated one from the Materials Project"}, "ground_state": {"method": "r²SCAN", "program": "dft", "energy_above_hull_meV_per_atom": 43, "magnetic_order": "none"}, "notes_on_the_results": {"notes": ["The free electrons' plasma energy is 3.08 eV (3.0 along a, 2.5 along b and 3.7 along c). The plasmon is given for light polarised along c, where the crystal conducts best. That polarisation's ε₁ first rises through zero at 0.53 eV, but with an ε₂ of 63 that is too damped to count as a plasmon. The lowest zero that is sharp, or has little loss, is the plasmon at 10.70 eV.", "For light polarised along c, the ε₂ of the transitions between bands is already over 1 at 0.3 eV, the lowest energy that is looked at, so no onset is given. A clear window, in which it stays under 1 just above the plasmon, is looked for only where the plasmon lies under 5 eV.", "At 633 nm, by axis, ε is 1.2 + 28i along a, 9.4 + 24i along b and −5.7 + 29i along c. Depending on the polarisation, it reflects 58% along a, 52% along b and 63% along c, a contrast of 11 points.", "The absorption of a small sphere of it in water has no strong, clear peak between 0.5 and 5 eV, but rises to 60 μm² per μm³ by 5 eV. The sphere's plasmon needs ε₁ near −3.5 and a small ε₂.", "From 1.39 eV to 2.96 eV, ε₁ is negative for one polarisation and positive for another, and that is the widest of several such stretches. But to count as hyperbolic it has to be larger in size than ε₂ in both, and no such range is 0.05 eV wide. Within that stretch it comes nearest at 2.11 eV, where ε is 1.1 + 26i along a, 7.3 + 24i along b and −7.8 + 26i along c.", "The remaining notes are on the crystal's structure and ground state.", "The crystal lies 43 meV per atom above another structure of this formula, one from Alexandria in space group P6_3/mmc."]}, "run_times": {"this_property": ["r²SCAN single point with independent-particle optics (4 atoms, 648 k-points, 62 empty bands): 7.5 min on 4 vCPUs (AMD EPYC)."]}}